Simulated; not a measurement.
{"formula": "TaVIr2", "space_group": "P4/mmm", "property": "magnetic ground state among collinear orders", "method": {"name": "r²SCAN", "program": "dft", "known_error": "On metals of V to Ni other than oxides and halides in our tests, it told rightly whether a magnet has a net moment or is an antiferromagnet in 82 of 96, made strong magnets' net moments 14% too large on average, and gave moments to 13 of 22 that have no magnetic order. Its competing phases and elements may have used any of our builds. Put on one zero, their energies agreed within 0.13 meV per atom in nine of ten, but about one magnetic run in fifty ended in another state."}, "notes": ["The moments are spins alone, and a site's is that within a sphere whose radius is about 0.4 of its atom's shortest bond.", "The values with spin–orbit coupling rest on a further run, with no atom moved and the spins started along c. All the others leave it out.", "Plain r²SCAN's moments in the antiferromagnetic metals that we tested were about right where the measured ones are large, but 1 to 2 μB too high where those are about 2 μB or less. Plain r²SCAN also gives moments, small or large, to many metals that have no magnetic order."], "caution": "Some of these results are doubtful; see the notes after them.", "structure": {"cell": {"a": 2.828, "c": 7.383}, "sites": [["Ta", "1a", 0, 0, 0], ["V", "1b", 0, 0, 0.5], ["Ir", "2h", 0.5, 0.5, 0.271]], "relaxed_in": "r²SCAN", "starting_structure": "a calculated one from the Alexandria database"}, "values": {"magnetic_order": "antiferromagnetic", "kind_of_order_is_decided_in_this_method": true, "net_moment_μB_per_formula_unit": 0.0, "site_moments_μB": {"V": [0.83, -0.83]}, "with_spin_orbit": {"sizes_of_spin_moments_μB": {"V": 0.84}}, "without_it_on_the_same_k_points": {"sizes_of_spin_moments_μB": {"V": 0.85}}, "list_of_orders": [{"order": "the ground state's order (spins opposed in 1/4 of the V–V pairs at 2.83 Å and none at 7.38 Å)", "energy_meV_per_magnetic_atom": -1.6}, {"order": "spins opposed in none of the V–V pairs at 2.83 Å and all at 7.38 Å", "energy_meV_per_magnetic_atom": -1.0}, {"order": "spins opposed in none of the V–V pairs at 2.83 Å and half at 7.38 Å", "energy_meV_per_magnetic_atom": -0.1}, {"order": "parallel spins", "energy_meV_per_magnetic_atom": 0}]}, "ground_state": {"method": "r²SCAN", "program": "dft", "energy_above_hull_meV_per_atom": 36}, "notes_on_the_results": {"notes": ["By their coarse meshes of k-points, the list's energies can be several meV off.", "Spins are opposed in 1/4 of the V–V pairs at 2.83 Å and in half at 4.00 Å. The spins form (100) layers 2.8 Å apart, two up and two down.", "This is the lowest state found from 11 collinear starts. The list's distances and energies, per V, are from rougher runs with fewer k-points, on the structure relaxed from parallel spins. With the two compared states relaxed and with the full k-points, this state lies 10.2 meV per V below parallel spins. The list leaves out further states, from +13.5 up.", "In its magnetic order, a distortion shifts atoms by up to 0.04 Å, which is averaged out in the structure that is given."]}}